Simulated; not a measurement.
{"formula": "V2Cu", "space_group": "P2_1/m", "property": "electric field gradients and quadrupole couplings", "method": {"name": "r²SCAN", "program": "dft", "known_error": "In our tests on 74 crystals, none a known magnet or with a U, 83 quadrupole couplings lay typically 10% from the measured ones, but small ones can be far off, and in four salts with nearly degenerate d orbitals Fe's Mössbauer splittings were mostly 1.6 to 3 times too large."}, "notes": ["The gradients are for atoms at rest. Vzz is the tensor's principal value of largest size. A coupling is the size of eQVzz/h, for the isotope's tabulated quadrupole moment Q (Stone, IAEA, INDC(NDS)-0833, 2021). A site's number counts its element's sites in the structure's order.", "The gradients are those of the magnetic state, whose order, uneven filling of the orbitals or slight distortion can give a site a gradient or an asymmetry that the structure's symmetry forbids. Where it makes a site's atoms differ, the largest is given. An NQR line leaves out the hyperfine field of that order, which would split it.", "The remaining notes are on the crystal's structure and ground state.", "r²SCAN can give a metal moments that are too large, or that the real one lacks, and can choose the wrong order."], "caution": "Some of these results are doubtful; see the notes after them.", "structure": {"cell": {"a": 2.458, "b": 4.306, "c": 7.267, "beta": 94.04}, "sites": [["V", "2e", 0.0149, 0.25, 0.2378], ["V", "2e", 0.6835, 0.25, 0.5744], ["Cu", "2e", 0.423, 0.25, 0.9104]], "relaxed_in": "r²SCAN", "starting_structure": "a calculated one from the Alexandria database"}, "values": {"sites": {"V1": {"Vzz_1e21_V_per_m2": -1.4, "asymmetry": 0.29, "isotope": "51V", "quadrupole_coupling_size_MHz": 1.76, "highest_NQR_line_MHz": 0.373}, "V2": {"Vzz_1e21_V_per_m2": 2.98, "asymmetry": 0.38, "isotope": "51V", "quadrupole_coupling_size_MHz": 3.75, "highest_NQR_line_MHz": 0.791}, "Cu": {"Vzz_1e21_V_per_m2": 0.91, "asymmetry": 0.45, "Vzz_axis": "at 16° to its shortest bond (to Cu)", "isotope": "63Cu", "quadrupole_coupling_size_MHz": 4.83, "highest_NQR_line_MHz": 2.5}}}, "ground_state": {"method": "r²SCAN", "program": "dft", "energy_above_hull_meV_per_atom": 18, "magnetic_order": "antiferromagnetic"}, "notes_on_the_results": {"notes": ["By Löwdin's projections, Cu's d orbitals hold 9.68 electrons, and dxy + dx²−y² − (dxz + dyz)/2 − dz² is −0.02, with z along the axis of Vzz. These counts move charge from anions to cations, so they compare only between sites with like neighbours, and to about 0.03 electron. A positive imbalance makes Vzz more positive, but uneven p orbitals, which aren't counted, often outweigh it.", "At V1 and V2, a coarser mesh of k-points may change the gradient by up to a quarter, or by 0.04 × 10²¹ V/m² where it is small."]}, "run_times": {"this_property": ["r²SCAN single point with electric field gradients, 2 runs (12 atoms, spin-polarised): 29 s (560 k-points) and 66 s (1,232 k-points) on 16 vCPUs (AMD EPYC).", "r²SCAN single point (12 atoms, 600 k-points, spin-polarised): 50 s on 16 vCPUs (AMD EPYC).", "Together these used 39 vCPU-minutes."]}}